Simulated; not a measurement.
{"formula": "K2InSb", "space_group": "Pbcm", "property": "optical response and colour of a metal", "method": {"name": "r²SCAN+rVV10", "program": "dft", "known_error": "In our tests on 21 metals, its reflectance near 633 nm missed the measured one by 4 percentage points in the median, but by 19 to 28 in copper, TiN and AuAl₂, and in an earlier test by 38 in VN."}, "notes": ["The spectrum is that of independent particles, without local fields or spin–orbit coupling. The free electrons' damping isn't calculated, but taken as 0.1 eV. The transitions between bands are smeared by 0.1 eV, and their lifetimes, which would smooth peaks and dips, are left out.", "A reflectance is a flat surface's at normal incidence, and the colour is that of its mirror reflection in daylight. They and ε are means over polarisations. The film is free-standing and has that mean ε, and the sunlight is AM1.5G. The sphere is far smaller than the wavelength, and a value for a range is a mean over photon energy."], "caution": "Some of these results are doubtful; see the notes after them.", "structure": {"cell": {"a": 6.93, "b": 13.585, "c": 5.913}, "sites": [["K", "4d", 0.081, 0.1613, 0.25], ["K", "4d", 0.3271, 0.477, 0.25], ["In", "4c", 0.5794, 0.25, 0], ["Sb", "4d", 0.1799, 0.8946, 0.25]], "relaxed_in": "r²SCAN+rVV10", "starting_structure": "a calculated one, made by putting other elements into a structure from the Materials Project or the Crystallography Open Database and relaxing it with the learned potential PET-OMat"}, "values": {"unscreened_plasma_energy_of_free_electrons_eV": null, "polarisation_of_plasmon_and_onset": "none, as they are those of the mean ε", "lowest_plasmon_eV": null, "interband_onset_eV": null, "reflectance_percent": {"450 nm": 41, "550 nm": 39, "633 nm": 35, "650 nm": 35}, "permittivity_at_633_nm": {"ε1": 9.4, "ε2": 7.6}, "interband_ε2": {"0.5 eV": 8.3, "0.75 eV": 6.5, "1 eV": 7.7, "1.25 eV": 6.8, "1.5 eV": 7.9, "2 eV": 7.9, "3 eV": 11, "5 eV": 4.8}, "colour_CIELAB": {"L*": 68, "a*": -2, "b*": -4, "C*": 5}, "sunlight_absorbed_by_an_opaque_piece_percent": 63, "daylight_through_a_10_nm_film_percent": 38, "width_of_hyperbolic_range_eV": 0.0, "absorption_of_a_small_sphere_in_water_um2_per_um3": {"400 to 700 nm": 12, "700 to 1350 nm": 3.0}, "mean_interband_ε2_from_800_to_2500_nm": 7.7}, "ground_state": {"method": "r²SCAN+rVV10", "program": "dft", "energy_above_hull_meV_per_atom": 6, "magnetic_order": "none"}, "notes_on_the_results": {"notes": ["In this method it is a semimetal, whose few free carriers depend on how the Fermi level is smeared. Their plasma energy comes out about 0.3 eV (0.2 along a, 0.4 along b and 0.4 along c), which is too rough to count as a value, and the plasmon gets none either.", "Up to 8 eV, the mean ε₂ of the transitions between bands has local peaks of 11 at 0.6 eV and 12 at 2.5 eV. It is already over 1 at 0.3 eV, the lowest energy that is looked at, so no onset is given.", "At 633 nm, depending on the polarisation, it reflects 34% along a, 34% along b and 38% along c, a contrast of 4 points.", "The absorption of a small sphere of it in water has no strong, clear peak between 0.5 and 5 eV, but rises to 100 μm² per μm³ by 5 eV. The sphere's plasmon needs ε₁ near −3.5 and a small ε₂.", "From 2.47 eV to 4.17 eV, ε₁ is negative for one polarisation and positive for another. But to count as hyperbolic it has to be larger in size than ε₂ in both, and no such range is 0.05 eV wide. Within that stretch it comes nearest at 3.38 eV, where ε is 5.5 + 8.8i along a, 1.6 + 12i along b and −4.1 + 6.7i along c.", "The remaining notes are on the crystal's structure and ground state.", "The ground state's bands, in r²SCAN+rVV10, touch or overlap only slightly, and that functional can close a real gap.", "Spin–orbit coupling takes the ground state's density of states at the Fermi level from 0.06 to 0.08 per eV per atom."]}, "run_times": {"this_property": ["r²SCAN+rVV10 single point with independent-particle optics (16 atoms, 120 k-points, 239 bands, k·p interpolation between the k-points): 2.2 min on 16 vCPUs (Intel Xeon)."]}}